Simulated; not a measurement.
{"formula": "Ca2MgSn", "space_group": "P4/mmm", "property": "electric field gradients and quadrupole couplings", "method": {"name": "r²SCAN", "program": "dft", "known_error": "In our tests on 74 crystals, 83 quadrupole couplings of various elements lay typically 10% from the measured ones, and within 25% four times in five, though small ones can be far off."}, "notes": ["The gradients are for atoms at rest. Vzz is the tensor's principal value of largest size. A coupling is the size of eQVzz/h, for the isotope's tabulated quadrupole moment Q (Stone, IAEA, INDC(NDS)-0833, 2021).", "Spin–orbit coupling is left out, which can move the gradients at and beside Sn. In our tests it moved some heavy elements' by next to nothing, and Bi's in Bi₂Se₃ by over half."], "caution": "Some of these results are doubtful; see the notes after them.", "values": {"sites": {"Ca": {"Vzz_1e21_V_per_m2": -0.61, "asymmetry": 0.42, "isotope": "43Ca", "quadrupole_coupling_size_MHz": 0.603, "highest_NQR_line_MHz": 0.127}, "Mg": {"Vzz_1e21_V_per_m2": -1.26, "asymmetry": 0.0, "Vzz_axis": "along c", "isotope": "25Mg", "quadrupole_coupling_size_MHz": 6.05, "highest_NQR_line_MHz": 1.81}, "Sn": {"Vzz_1e21_V_per_m2": -3.7, "asymmetry": 0.0}}}, "structure": {"cell": {"a": 5.131, "c": 4.309}, "sites": [["Ca", "2e", 0, 0.5, 0.5], ["Mg", "1a", 0, 0, 0], ["Sn", "1c", 0.5, 0.5, 0]], "relaxed_in": "r²SCAN", "starting_structure": "a calculated one from the Alexandria database"}, "ground_state": {"method": "r²SCAN", "program": "dft", "energy_above_hull_meV_per_atom": 109, "magnetic_order": "none"}, "notes_on_the_results": {"notes": ["At Ca and Sn, a coarser mesh of k-points may change the gradient by up to a quarter, or by 0.04 × 10²¹ V/m² where it is small."]}, "run_times": {"this_property": ["r²SCAN single point with electric field gradients (4 atoms, 8,704 k-points): 13 s on 16 vCPUs (AMD EPYC).", "r²SCAN single point with electric field gradients (4 atoms, 3,328 k-points): 21 s on 4 vCPUs (AMD EPYC).", "Together these used 4.9 vCPU-minutes."]}}